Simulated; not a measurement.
{"material": "amorphous SiO₂/largely crystalline HfO₂ with an oxide layer of 75% Ge and 25% Dy", "family": "dipole layers between amorphous silica and largely crystalline hafnia", "design": {"dopant": "Dy", "codopant": "Ge", "share": 75}, "added_cations_1e14_per_cm2": {"Dy": 1.81, "Ge": 5.44}, "method": "Learned potentials made this structure. NEP89 quenched the two films, and PET-MAD relaxed them, and then, with every mass set to 25 u, melted the middle of the stack at 5000 K, held it at 3200 K for 4.5 ps, cooled it to 1400 K in 9 ps and then to 100 K, and relaxed it. r²SCAN in our DFT code at 500 eV (PAW, Γ point, dipole correction) then relaxed it for up to 12 steps, towards 0.12 eV/Å. Atoms tagged 0 stayed where the potentials put them, and those tagged 2 moved as one body. The undoped stacks' and crystalline oxides' values were calculated beforehand in our DFT code, with the same PAW files. A threshold shift is the vacuum step of a blank, which is the same stack with a layer of HfO₂, less this stack's. The learned potential is poor for open 4f shells, so it melted Y in place of Dy, and only the DFT relaxation tells the two apart. There Dy is trivalent, with its 4f electrons held in the core, so their levels are left out of the gap.", "check_against_measurements": "This method missed its check: for six elements, differences between mean shifts were 0.32 V off, where 0.25 was allowed and predicting no change gives 0.44. That supports a large change's direction, and not its size. The other quantities are unchecked. Measured with Dy alone, in other stacks: about −0.25 V from a 1 nm cap, of which an unknown share reached the interface (Van Elshocht et al., Journal of Vacuum Science and Technology B 27, 209, 2009). No measured shift was compared for Ge.", "limits": "There is no silicon channel, gate metal or fixed charge, and the layer was put at the interface by hand. The potentials have no explicit long-range electrostatics. PET-MAD's energies favour large dipoles more than r²SCAN's do, so it probably exaggerates differences between layers. The slab's free faces can set its gap. The melt's height is fixed by an assumed volume for each oxide, which the added thickness mostly repeats.", "note": "This is one small glass. Its step scatters from glass to glass by 0.6 to 1.2 V, depending on the layer, so only the mean of many is a prediction. A state's shares are as our DFT code divides it among the atoms, and another division would give other shares.", "caution": "Some of these results are doubtful; see the notes after them.", "zero_of_the_shifts": "The blank only adds HfO₂ to HfO₂, which should shift nothing, yet its vacuum step lies 0.26 ± 0.05 V from that of the stack with no layer, for an unknown cause. So the zero of these shifts is unsure by about that much, and those from the blank were mostly more negative than the measured ones. This layer's mean shift is negative from the blank and positive from the stack with no layer, so the calculation doesn't show which way it moves a threshold.", "threshold_shift_of_all_cells_V": {"mean": -0.14, "standard_error": 0.072, "cells": 127, "mean_from_the_stack_with_no_layer": 0.128}, "r2SCAN": {"vacuum_step_hafnia_less_silica_eV": -1.273, "slab_gap_eV": 3.897, "highest_filled_state_shares": {"Si": 0.0, "O": 0.96, "Hf": 0.03, "Ge": 0.0, "Dy": 0.0}, "lowest_empty_state_shares": {"Si": 0.01, "O": 0.48, "Hf": 0.41, "Ge": 0.09, "Dy": 0.01}, "threshold_shift_V": -0.511, "largest_force_left_eV_per_angstrom": 0.109, "dopants": {"Dy": {"effective_coordination_number": 4.86, "oxygen_bond_angstrom": 2.242, "share_of_its_oxygens_on_Si": 0.2, "share_of_its_oxygens_on_Hf": 0.9}, "Ge": {"effective_coordination_number": 4.27, "oxygen_bond_angstrom": 1.777, "share_of_its_oxygens_on_Si": 0.24, "share_of_its_oxygens_on_Hf": 0.62}}, "Si_O_Si_bridges": 41, "oxygens_on_one_Si": 14, "O_O_bonds": 0}, "structure_from_the_learned_potentials": {"cell_angstrom": [10.5, 10.5, 29.0], "elements": "Si Si Si O O Si O Si O O O O O Si O Si O Si O O O Si O O Si O O O O O Si Si Si O Si Si O Si O O O O Si O Si O O O O O Si Si O O O Si Si O O O Si O O Si O O O O O O O O O O Hf O Hf Hf Hf O O Hf O O O O O O Hf Hf O Hf Hf O O Hf Hf O O Hf Hf Hf O O O Hf O Hf O Hf Hf O O O O O Hf O O Hf O O O O O O O O O O Hf O O O O O Hf O O Hf O O O Hf O O O O O Ge O O Ge O O Dy O Ge O O O Ge Ge Dy Ge O O", "tags": "01111111100001010101110111110010001100111110011111000000000100001001011121112222112112211221212212122121211122121112112211112121121122212122222111111111111111111111111", "positions_angstrom": [[6.223, 4.49, 6.462], [6.395, 4.336, 9.551], [8.56, 2.499, 10.574], [1.992, 1.653, 11.728], [9.472, 4.096, 18.747], [1.525, 5.716, 10.499], [1.055, 4.958, 9.148], [5.404, 0.801, 13.628], [8.178, 4.188, 13.418], [4.187, 0.811, 5.811], [7.568, 8.087, 5.913], [6.368, 3.982, 7.99], [7.666, 4.291, 5.714], [7.038, 9.484, 11.904], [9.73, 7.758, 7.394], [1.763, 2.264, 13.244], [4.166, 2.169, 8.006], [7.968, 2.56, 13.494], [9.373, 4.705, 7.648], [8.705, 1.997, 12.123], [0.53, 3.275, 13.28], [3.181, 0.605, 11.41], [4.89, 8.663, 6.266], [0.166, 5.934, 14.759], [7.986, 4.573, 19.212], [4.696, 6.795, 10.302], [7.052, 5.816, 9.805], [6.824, 10.499, 10.684], [3.679, 10.112, 8.105], [10.27, 10.38, 7.122], [7.485, 0.156, 9.206], [9.988, 9.17, 8.136], [6.169, 7.696, 6.722], [6.127, 0.39, 8.287], [6.201, 7.2, 9.85], [4.363, 5.378, 11.132], [9.416, 6.224, 5.365], [9.2, 7.764, 5.859], [9.78, 3.427, 10.073], [2.794, 5.055, 11.246], [4.064, 0.6, 12.758], [1.373, 0.966, 14.208], [1.477, 8.678, 10.26], [8.571, 9.499, 8.813], [10.389, 3.931, 8.661], [6.709, 8.035, 11.202], [8.47, 1.42, 9.374], [7.197, 3.332, 10.503], [2.043, 7.198, 10.115], [8.256, 10.244, 16.673], [9.216, 4.729, 6.018], [3.746, 9.859, 6.485], [6.428, 7.874, 8.346], [5.076, 3.48, 5.856], [2.205, 9.547, 5.944], [0.645, 10.102, 5.789], [0.906, 2.618, 6.119], [0.977, 9.071, 8.756], [0.717, 1.18, 5.317], [4.892, 4.252, 10.093], [3.995, 2.358, 6.385], [5.842, 6.102, 6.424], [2.51, 2.918, 5.993], [4.596, 0.791, 8.768], [4.266, 1.03, 10.296], [0.59, 2.769, 7.739], [10.373, 3.712, 5.442], [2.55, 9.695, 10.923], [10.183, 8.895, 5.093], [2.832, 8.955, 14.298], [8.484, 1.995, 14.953], [0.354, 5.785, 11.58], [9.743, 4.618, 22.084], [4.378, 0.754, 20.298], [10.105, 5.012, 13.214], [0.887, 4.454, 16.931], [0.994, 0.483, 22.377], [6.243, 8.392, 23.474], [2.739, 3.145, 23.477], [6.243, 9.866, 22.085], [4.593, 3.088, 19.35], [9.707, 2.182, 19.748], [6.243, 1.893, 21.892], [0.797, 0.82, 20.149], [8.53, 9.547, 12.458], [4.491, 1.849, 23.849], [0.993, 1.854, 23.85], [4.674, 6.754, 18.01], [6.194, 1.925, 19.609], [9.743, 3.147, 23.477], [2.744, 9.868, 22.091], [9.636, 7.452, 19.842], [6.24, 3.144, 23.476], [3.658, 4.114, 16.283], [0.993, 7.102, 23.85], [9.746, 8.396, 23.478], [4.122, 9.904, 18.615], [2.743, 1.896, 21.891], [5.116, 5.33, 12.548], [4.493, 0.482, 22.376], [4.491, 5.73, 22.37], [7.754, 9.677, 18.557], [6.246, 7.142, 21.887], [4.582, 5.871, 20.356], [7.989, 1.849, 23.848], [4.68, 3.338, 14.826], [5.122, 7.261, 15.09], [2.881, 2.263, 19.8], [7.994, 7.099, 23.843], [0.992, 5.735, 22.374], [6.156, 7.063, 19.655], [0.989, 4.296, 23.903], [2.7, 0.937, 18.274], [6.005, 0.192, 18.487], [2.23, 8.831, 18.992], [4.492, 4.29, 23.898], [6.162, 6.337, 16.658], [10.1, 6.505, 18.119], [9.749, 1.898, 21.893], [2.744, 8.394, 23.476], [4.677, 8.458, 19.913], [7.708, 3.289, 20.155], [0.888, 9.602, 16.371], [8.129, 0.73, 20.084], [7.991, 4.291, 23.899], [8.146, 5.887, 20.214], [9.745, 9.868, 22.09], [6.852, 5.19, 18.274], [0.032, 8.755, 14.105], [6.242, 4.616, 22.084], [0.944, 10.304, 18.269], [2.436, 5.532, 18.461], [4.494, 7.097, 23.843], [2.742, 7.145, 21.89], [9.754, 7.148, 21.89], [6.197, 9.929, 13.235], [7.992, 5.73, 22.372], [7.825, 8.359, 20.149], [2.74, 4.618, 22.088], [7.993, 0.48, 22.377], [4.495, 9.539, 23.901], [7.992, 9.54, 23.902], [0.995, 9.544, 23.907], [3.086, 7.029, 19.658], [0.164, 8.661, 11.206], [6.927, 7.944, 17.89], [8.841, 6.827, 12.873], [9.983, 1.411, 17.819], [6.077, 4.73, 15.268], [0.638, 4.954, 18.672], [0.887, 6.141, 20.23], [3.099, 3.059, 13.709], [3.664, 8.068, 15.586], [6.357, 2.168, 13.274], [7.829, 6.803, 15.592], [9.863, 7.368, 16.012], [1.123, 3.383, 19.611], [1.362, 9.813, 14.696], [2.418, 6.861, 16.027], [4.017, 9.275, 16.768], [4.995, 1.346, 15.098], [9.715, 8.301, 12.597], [2.435, 5.234, 16.687], [6.82, 6.086, 13.638], [8.461, 1.474, 16.67], [9.849, 9.146, 18.777], [7.404, 2.334, 17.757]]}, "structure_after_r2SCAN": {"cell_angstrom": [10.5, 10.5, 29.0], "elements": "Si Si Si O O Si O Si O O O O O Si O Si O Si O O O Si O O Si O O O O O Si Si Si O Si Si O Si O O O O Si O Si O O O O O Si Si O O O Si Si O O O Si O O Si O O O O O O O O O O Hf O Hf Hf Hf O O Hf O O O O O O Hf Hf O Hf Hf O O Hf Hf O O Hf Hf Hf O O O Hf O Hf O Hf Hf O O O O O Hf O O Hf O O O O O O O O O O Hf O O O O O Hf O O Hf O O O Hf O O O O O Ge O O Ge O O Dy O Ge O O O Ge Ge Dy Ge O O", "tags": "01111111100001010101110111110010001100111110011111000000000100001001011121112222112112211221212212122121211122121112112211112121121122212122222111111111111111111111111", "positions_angstrom": [[6.223, 4.49, 6.462], [6.41, 4.302, 9.543], [8.588, 2.452, 10.493], [1.942, 1.53, 11.598], [9.354, 3.892, 18.407], [1.548, 5.717, 10.446], [1.052, 4.965, 9.11], [5.397, 0.8, 13.537], [8.142, 4.11, 13.182], [4.187, 0.811, 5.811], [7.568, 8.087, 5.913], [6.368, 3.982, 7.99], [7.666, 4.291, 5.714], [7.044, 9.488, 11.858], [9.73, 7.758, 7.394], [1.631, 2.157, 13.094], [4.166, 2.169, 8.006], [7.938, 2.491, 13.303], [9.373, 4.705, 7.648], [8.714, 1.86, 11.994], [0.41, 3.186, 13.081], [3.186, 0.534, 11.36], [4.89, 8.663, 6.266], [-0.056, 5.827, 14.683], [7.856, 4.366, 18.864], [4.739, 6.655, 10.451], [7.044, 5.79, 9.814], [6.849, 10.524, 10.654], [3.679, 10.112, 8.105], [10.27, 10.38, 7.122], [7.492, 0.164, 9.172], [9.988, 9.17, 8.136], [6.169, 7.696, 6.722], [6.127, 0.39, 8.287], [6.179, 7.166, 9.852], [4.332, 5.191, 11.15], [9.416, 6.224, 5.365], [9.2, 7.764, 5.859], [9.806, 3.417, 10.074], [2.76, 4.959, 11.188], [4.042, 0.508, 12.717], [1.198, 0.85, 14.02], [1.541, 8.633, 10.205], [8.571, 9.499, 8.813], [10.389, 3.931, 8.661], [6.658, 8.047, 11.164], [8.476, 1.437, 9.248], [7.238, 3.306, 10.463], [2.125, 7.161, 10.019], [8.19, 10.033, 16.362], [9.216, 4.729, 6.018], [3.746, 9.859, 6.485], [6.428, 7.874, 8.346], [5.076, 3.48, 5.856], [2.205, 9.547, 5.944], [0.645, 10.102, 5.789], [0.906, 2.618, 6.119], [0.977, 9.071, 8.756], [0.717, 1.18, 5.317], [4.91, 4.143, 10.076], [3.995, 2.358, 6.385], [5.842, 6.102, 6.424], [2.51, 2.918, 5.993], [4.596, 0.791, 8.768], [4.287, 1.03, 10.295], [0.59, 2.769, 7.739], [10.373, 3.712, 5.442], [2.653, 9.6, 10.85], [10.183, 8.895, 5.093], [2.724, 8.841, 13.963], [8.442, 1.9, 14.741], [0.414, 5.869, 11.551], [9.633, 4.414, 21.753], [4.272, 0.561, 19.964], [10.046, 4.951, 13.076], [0.909, 4.148, 16.589], [0.884, 0.279, 22.046], [6.133, 8.187, 23.143], [2.629, 2.941, 23.145], [6.133, 9.661, 21.753], [4.48, 2.884, 19.0], [9.587, 2.008, 19.437], [6.132, 1.689, 21.56], [0.692, 0.63, 19.842], [8.554, 9.464, 12.327], [4.381, 1.644, 23.518], [0.883, 1.649, 23.518], [4.541, 6.705, 17.724], [6.079, 1.724, 19.284], [9.632, 2.943, 23.145], [2.634, 9.664, 21.759], [9.527, 7.198, 19.51], [6.13, 2.94, 23.144], [3.787, 4.392, 15.861], [0.883, 6.897, 23.518], [9.636, 8.192, 23.147], [4.037, 9.691, 18.283], [2.633, 1.691, 21.56], [4.976, 4.918, 12.622], [4.382, 0.277, 22.044], [4.38, 5.526, 22.038], [7.675, 9.483, 18.275], [6.136, 6.938, 21.556], [4.475, 5.676, 20.024], [7.878, 1.644, 23.516], [4.683, 3.463, 14.364], [4.979, 7.084, 14.763], [2.782, 2.052, 19.466], [7.884, 6.894, 23.512], [0.882, 5.53, 22.042], [6.041, 6.907, 19.371], [0.879, 4.091, 23.571], [2.607, 0.723, 17.958], [5.918, -0.026, 18.18], [2.145, 8.643, 18.68], [4.381, 4.085, 23.566], [6.011, 6.186, 16.376], [10.007, 6.26, 17.773], [9.639, 1.693, 21.561], [2.633, 8.19, 23.145], [4.571, 8.294, 19.657], [7.589, 3.105, 19.845], [0.821, 9.455, 16.112], [8.027, 0.527, 19.779], [7.881, 4.087, 23.567], [8.041, 5.678, 19.871], [9.635, 9.664, 21.758], [6.703, 4.998, 17.96], [-0.045, 8.582, 13.932], [6.132, 4.411, 21.753], [0.854, 10.108, 18.002], [2.305, 5.408, 18.093], [4.384, 6.892, 23.512], [2.631, 6.941, 21.558], [9.643, 6.943, 21.559], [6.237, 9.938, 13.2], [7.881, 5.526, 22.04], [7.741, 8.176, 19.867], [2.629, 4.413, 21.756], [7.882, 0.276, 22.045], [4.385, 9.334, 23.57], [7.881, 9.336, 23.57], [0.885, 9.339, 23.575], [2.982, 6.845, 19.336], [0.229, 8.646, 11.136], [6.879, 7.735, 17.614], [8.768, 6.714, 12.603], [9.888, 1.201, 17.535], [6.204, 4.632, 15.015], [0.549, 4.732, 18.299], [0.77, 5.92, 19.905], [2.94, 2.946, 13.583], [3.543, 7.936, 15.252], [6.335, 2.127, 13.029], [7.659, 6.806, 15.295], [9.667, 7.398, 15.834], [1.016, 3.183, 19.271], [1.272, 9.683, 14.444], [2.246, 6.809, 15.723], [3.939, 9.169, 16.394], [5.005, 1.487, 14.934], [9.69, 8.164, 12.403], [2.324, 5.151, 16.312], [6.798, 6.043, 13.433], [8.389, 1.269, 16.397], [9.758, 8.878, 18.409], [7.341, 2.108, 17.508]]}, "notes_on_the_results": {"known_limit": "Where our DFT code holds a lanthanide's 4f shell in the core, it uses pslibrary's PAW files with an added f projector. That projector was set by agreement with VASP, so a repeat in VASP isn't wholly independent. "}, "run_times": ["melt and quench of 2 cells with the learned potential PET-MAD, 64 runs (167 atoms): 2,056 to 4,812 s each on 4 vCPUs (AMD EPYC, Intel Xeon).", "r²SCAN relaxation in our DFT code, 127 runs (167 atoms): 103 to 2,742 s each on 16 vCPUs (AMD EPYC, Intel Xeon).", "HSE06 single point in our DFT code, 4 runs (167 atoms): 572 to 2,752 s each on 16 vCPUs (AMD EPYC, Intel Xeon)."]}